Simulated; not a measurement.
{"material": "amorphous SiO₂/largely crystalline HfO₂ with an oxide layer of 75% B and 25% Pm", "family": "dipole layers between amorphous silica and largely crystalline hafnia", "design": {"dopant": "B", "codopant": "Pm", "share": 25}, "added_cations_1e14_per_cm2": {"B": 5.44, "Pm": 1.81}, "method": "Learned potentials made this structure. NEP89 quenched the two films, and PET-MAD relaxed them, and then, with every mass set to 25 u, melted the middle of the stack at 5000 K, held it at 3200 K for 4.5 ps, cooled it to 1400 K in 9 ps and then to 100 K, and relaxed it. r²SCAN in our DFT code at 500 eV (PAW, Γ point, dipole correction) then relaxed it for up to 12 steps, towards 0.12 eV/Å. Atoms tagged 0 stayed where the potentials put them, and those tagged 2 moved as one body. The undoped stacks' and crystalline oxides' values were calculated beforehand in our DFT code, with the same PAW files. A threshold shift is the vacuum step of a blank, which is the same stack with a layer of HfO₂, less this stack's. The learned potential is poor for open 4f shells, so it melted La in place of Pm, and only the DFT relaxation tells the two apart. There Pm is trivalent, with its 4f electrons held in the core, so their levels are left out of the gap.", "check_against_measurements": "This method missed its check: for six elements, differences between mean shifts were 0.32 V off, where 0.25 was allowed and predicting no change gives 0.44. That supports a large change's direction, and not its size. The other quantities are unchecked. No measured shift was compared for B. No measured shift was compared for Pm.", "limits": "There is no silicon channel, gate metal or fixed charge, and the layer was put at the interface by hand. The potentials have no explicit long-range electrostatics. PET-MAD's energies favour large dipoles more than r²SCAN's do, so it probably exaggerates differences between layers. The slab's free faces can set its gap. The melt's height is fixed by an assumed volume for each oxide, which the added thickness mostly repeats.", "note": "This is one small glass. Its step scatters from glass to glass by 0.6 to 1.2 V, depending on the layer, so only the mean of many is a prediction. A state's shares are as our DFT code divides it among the atoms, and another division would give other shares.", "caution": "Some of these results are doubtful; see the notes after them.", "zero_of_the_shifts": "The blank only adds HfO₂ to HfO₂, which should shift nothing, yet its vacuum step lies 0.26 ± 0.05 V from that of the stack with no layer, for an unknown cause. So the zero of these shifts is unsure by about that much, and those from the blank were mostly more negative than the measured ones.", "threshold_shift_of_all_cells_V": {"mean": -0.311, "standard_error": 0.077, "cells": 128, "mean_from_the_stack_with_no_layer": -0.047}, "r2SCAN": {"vacuum_step_hafnia_less_silica_eV": -0.463, "slab_gap_eV": 4.331, "highest_filled_state_shares": {"O": 0.95, "Si": 0.0, "Hf": 0.05, "B": 0.0, "Pm": 0.0}, "lowest_empty_state_shares": {"O": 0.41, "Si": 0.0, "Hf": 0.54, "B": 0.03, "Pm": 0.02}, "threshold_shift_V": -0.505, "largest_force_left_eV_per_angstrom": 0.29, "dopants": {"B": {"effective_coordination_number": 2.95, "oxygen_bond_angstrom": 1.373, "share_of_its_oxygens_on_Si": 0.06, "share_of_its_oxygens_on_Hf": 0.82}, "Pm": {"effective_coordination_number": 5.2, "oxygen_bond_angstrom": 2.4, "share_of_its_oxygens_on_Si": 0.09, "share_of_its_oxygens_on_Hf": 0.73}}, "Si_O_Si_bridges": 47, "oxygens_on_one_Si": 2, "O_O_bonds": 0}, "structure_from_the_learned_potentials": {"cell_angstrom": [10.5, 10.5, 29.0], "elements": "O O O Si O O Si O O Si Si Si O O Si Si O Si O Si O Si Si Si O O Si O Si O O O Si Si O O Si O O Si O O Si O O O O O O O O O O Si O Si Si O O Si O O O O O O O O Si O O O O Hf Hf O O O O O O O O Hf Hf O O Hf O O O Hf O O O O Hf Hf O O O O Hf O Hf O O O Hf O Hf Hf O O O O O Hf Hf Hf O O O Hf Hf O O Hf O Hf O O O Hf O Hf O O O O Hf O Hf O O O B O O O B B O O O Pm O B O B O Pm B O", "tags": "01101111001111000100001000001101110101111011110100001100111001111000101021211221222121121211111111222211122221221211122112212211122222112112221111111111111111111111", "positions_angstrom": [[9.99, 1.163, 5.411], [6.79, 0.98, 10.934], [7.237, 10.413, 13.376], [6.334, 0.602, 7.2], [10.187, 8.078, 9.35], [7.448, 5.209, 12.443], [8.01, 3.797, 11.891], [1.421, 0.744, 15.358], [8.33, 4.993, 7.903], [7.31, 4.896, 9.167], [0.049, 1.735, 9.316], [4.128, 8.601, 9.753], [8.41, 9.524, 10.558], [0.68, 2.752, 10.398], [10.016, 8.405, 7.791], [2.273, 7.023, 7.021], [2.165, 5.665, 6.123], [7.457, 6.594, 11.612], [5.89, 4.426, 8.487], [10.462, 2.546, 6.2], [2.137, 4.033, 8.192], [7.879, 7.685, 5.977], [3.245, 4.678, 12.24], [8.198, 4.75, 6.286], [9.816, 9.944, 7.29], [5.176, 10.099, 6.648], [4.969, 8.501, 6.87], [7.59, 0.715, 6.182], [6.626, 1.142, 12.514], [7.193, 6.282, 10.023], [8.616, 7.689, 7.415], [3.762, 0.928, 15.75], [0.533, 4.093, 11.299], [9.619, 8.496, 10.799], [2.608, 6.528, 8.546], [7.706, 3.768, 10.281], [9.007, 10.452, 5.965], [1.64, 4.361, 12.458], [3.331, 4.745, 10.57], [7.819, 0.361, 9.897], [2.603, 0.101, 11.76], [3.49, 7.952, 6.426], [4.604, 7.378, 12.237], [8.919, 7.338, 11.712], [9.018, 1.401, 9.682], [5.008, 0.916, 12.758], [8.546, 9.016, 5.214], [9.617, 3.936, 12.053], [6.987, 0.029, 8.566], [0.841, 7.789, 7.07], [8.214, 6.169, 5.444], [1.482, 3.083, 5.839], [4.192, 7.308, 10.695], [4.155, 10.224, 12.074], [6.249, 7.796, 6.132], [5.566, 3.624, 7.088], [2.262, 5.159, 9.387], [6.231, 7.392, 12.32], [0.951, 0.418, 9.545], [2.477, 4.132, 6.607], [10.492, 2.224, 7.782], [4.075, 3.658, 13.129], [4.806, 9.799, 10.636], [2.567, 9.031, 9.625], [3.771, 6.155, 12.866], [5.664, 2.043, 7.401], [4.088, 3.887, 6.46], [4.992, 8.235, 8.459], [1.634, 9.934, 10.617], [6.736, 4.058, 6.04], [0.816, 5.273, 10.176], [9.41, 3.754, 5.856], [3.572, 0.426, 21.772], [6.884, 2.472, 18.314], [2.16, 5.682, 22.257], [0.318, 6.246, 16.341], [5.729, 1.714, 16.743], [8.781, 2.184, 23.737], [8.783, 9.18, 23.738], [2.12, 5.293, 19.97], [1.045, 0.433, 21.972], [6.296, 3.934, 21.972], [0.723, 9.184, 23.784], [4.179, 0.334, 19.786], [10.077, 0.432, 23.364], [4.509, 10.459, 17.809], [7.845, 9.244, 20.14], [2.161, 9.182, 22.258], [10.283, 9.161, 19.322], [8.782, 5.684, 23.74], [7.611, 1.901, 20.08], [6.465, 5.874, 18.363], [8.325, 7.165, 17.782], [2.561, 7.412, 18.123], [7.49, 6.086, 20.05], [8.017, 4.166, 17.956], [4.053, 7.659, 19.697], [2.126, 5.703, 17.176], [8.824, 7.427, 21.78], [3.531, 9.18, 23.73], [8.825, 0.428, 21.781], [0.722, 2.184, 23.785], [8.994, 0.424, 19.688], [10.177, 2.889, 16.102], [9.195, 7.628, 16.09], [6.297, 0.435, 21.972], [3.571, 3.93, 21.774], [1.043, 3.932, 21.969], [4.824, 7.432, 23.359], [1.311, 0.747, 18.089], [7.412, 9.184, 22.265], [2.159, 2.184, 22.257], [2.605, 9.396, 16.298], [5.97, 2.183, 23.786], [8.511, 5.65, 15.461], [6.291, 6.163, 16.126], [8.555, 1.081, 17.78], [4.824, 0.432, 23.358], [10.077, 3.932, 23.363], [9.613, 4.52, 16.873], [5.069, 2.14, 19.546], [1.046, 7.432, 21.971], [6.298, 7.434, 21.974], [3.919, 3.883, 19.449], [4.824, 3.932, 23.358], [5.971, 5.682, 23.786], [5.132, 9.202, 20.204], [10.152, 0.923, 16.3], [2.449, 1.973, 19.878], [7.411, 2.184, 22.264], [3.529, 2.181, 23.728], [3.531, 5.684, 23.729], [0.724, 5.682, 23.784], [10.076, 7.432, 23.363], [8.981, 0.443, 14.84], [8.933, 7.561, 19.735], [3.573, 7.428, 21.773], [2.567, 9.327, 19.87], [10.342, 9.167, 16.689], [8.822, 3.931, 21.781], [7.412, 5.683, 22.266], [5.971, 9.185, 23.785], [1.402, 9.19, 18.105], [4.758, 5.729, 19.761], [5.31, 7.546, 18.064], [6.755, 4.037, 15.173], [7.148, 5.258, 15.51], [8.02, 8.763, 14.924], [0.46, 9.151, 11.466], [7.318, 2.598, 12.75], [1.259, 1.53, 19.275], [4.691, 0.842, 16.797], [3.08, 4.001, 17.628], [3.405, 5.987, 15.744], [10.425, 6.235, 19.833], [4.594, 7.913, 15.963], [0.066, 1.719, 19.829], [8.092, 10.037, 14.387], [4.188, 8.81, 12.984], [2.55, 0.178, 15.777], [5.578, 4.08, 18.122], [4.555, 3.649, 15.365], [0.818, 5.316, 19.48], [0.577, 4.569, 18.324]]}, "structure_after_r2SCAN": {"cell_angstrom": [10.5, 10.5, 29.0], "elements": "O O O Si O O Si O O Si Si Si O O Si Si O Si O Si O Si Si Si O O Si O Si O O O Si Si O O Si O O Si O O Si O O O O O O O O O O Si O Si Si O O Si O O O O O O O O Si O O O O Hf Hf O O O O O O O O Hf Hf O O Hf O O O Hf O O O O Hf Hf O O O O Hf O Hf O O O Hf O Hf Hf O O O O O Hf Hf Hf O O O Hf Hf O O Hf O Hf O O O Hf O Hf O O O O Hf O Hf O O O B O O O B B O O O Pm O B O B O Pm B O", "tags": "01101111001111000100001000001101110101111011110100001100111001111000101021211221222121121211111111222211122221221211122112212211122222112112221111111111111111111111", "positions_angstrom": [[9.99, 1.163, 5.411], [6.832, 1.019, 10.995], [7.32, 10.78, 13.624], [6.334, 0.602, 7.2], [10.182, 8.099, 9.35], [7.45, 5.294, 12.358], [8.068, 3.891, 11.889], [2.252, 1.606, 14.724], [8.33, 4.993, 7.903], [7.31, 4.896, 9.167], [0.022, 1.743, 9.312], [4.125, 8.644, 9.733], [8.437, 9.59, 10.573], [0.661, 2.741, 10.394], [10.016, 8.405, 7.791], [2.273, 7.023, 7.021], [2.165, 5.665, 6.123], [7.398, 6.665, 11.54], [5.89, 4.426, 8.487], [10.462, 2.546, 6.2], [2.137, 4.033, 8.192], [7.879, 7.685, 5.977], [3.35, 4.694, 12.17], [8.198, 4.75, 6.286], [9.816, 9.944, 7.29], [5.176, 10.099, 6.648], [4.969, 8.501, 6.87], [7.59, 0.715, 6.182], [6.605, 1.297, 12.552], [7.128, 6.315, 9.966], [8.616, 7.689, 7.415], [4.56, 1.996, 15.294], [0.598, 4.064, 11.327], [9.619, 8.53, 10.795], [2.608, 6.528, 8.546], [7.786, 3.812, 10.276], [9.007, 10.452, 5.965], [1.793, 4.187, 12.419], [3.404, 4.748, 10.5], [7.807, 0.4, 9.9], [2.594, 0.158, 11.703], [3.49, 7.952, 6.426], [4.523, 7.418, 12.251], [8.863, 7.381, 11.65], [8.978, 1.452, 9.638], [5.012, 0.934, 12.743], [8.546, 9.016, 5.214], [9.673, 3.981, 12.092], [6.987, 0.029, 8.566], [0.841, 7.789, 7.07], [8.214, 6.169, 5.444], [1.482, 3.083, 5.839], [4.202, 7.372, 10.683], [4.146, 10.288, 12.005], [6.249, 7.796, 6.132], [5.566, 3.624, 7.088], [2.286, 5.157, 9.384], [6.168, 7.403, 12.33], [0.89, 0.405, 9.538], [2.477, 4.132, 6.607], [10.492, 2.224, 7.782], [4.482, 3.921, 12.966], [4.798, 9.881, 10.565], [2.56, 9.058, 9.594], [3.542, 6.253, 12.764], [5.664, 2.043, 7.401], [4.088, 3.887, 6.46], [4.992, 8.235, 8.459], [1.621, 9.945, 10.595], [6.736, 4.058, 6.04], [0.872, 5.265, 10.226], [9.41, 3.754, 5.856], [4.637, 1.36, 21.105], [7.911, 3.359, 17.624], [3.224, 6.617, 21.59], [1.418, 7.048, 15.684], [6.634, 2.606, 16.119], [9.845, 3.118, 23.07], [9.847, 10.114, 23.071], [3.197, 6.212, 19.238], [2.109, 1.367, 21.305], [7.36, 4.868, 21.305], [1.787, 10.118, 23.117], [5.175, 1.217, 19.104], [11.141, 1.366, 22.697], [5.53, 11.242, 17.117], [8.902, 10.153, 19.478], [3.225, 10.116, 21.59], [11.332, 10.09, 18.616], [9.846, 6.618, 23.072], [8.656, 2.822, 19.382], [7.523, 6.767, 17.751], [9.406, 8.05, 17.144], [3.694, 8.373, 17.399], [8.567, 7.008, 19.415], [9.093, 5.035, 17.388], [5.119, 8.573, 19.046], [3.206, 6.6, 16.579], [9.888, 8.361, 21.112], [4.595, 10.114, 23.063], [9.889, 1.362, 21.114], [1.786, 3.118, 23.118], [10.019, 1.33, 19.01], [10.974, 3.622, 15.426], [10.314, 8.392, 15.464], [7.361, 1.369, 21.304], [4.636, 4.864, 21.107], [2.108, 4.867, 21.302], [5.888, 8.367, 22.692], [2.623, 1.619, 17.54], [8.477, 10.118, 21.598], [3.223, 3.118, 21.59], [3.598, 10.332, 15.571], [7.034, 3.117, 23.118], [9.533, 6.443, 14.886], [7.333, 7.029, 15.559], [9.506, 1.858, 17.07], [5.888, 1.366, 22.69], [11.141, 4.866, 22.696], [10.648, 5.288, 16.243], [6.092, 2.998, 18.862], [2.11, 8.366, 21.304], [7.362, 8.368, 21.307], [4.974, 4.769, 18.825], [5.888, 4.866, 22.691], [7.035, 6.616, 23.119], [6.174, 10.148, 19.559], [10.859, 1.643, 15.429], [3.474, 2.992, 19.313], [8.475, 3.118, 21.597], [4.594, 3.115, 23.06], [4.595, 6.618, 23.062], [1.788, 6.616, 23.116], [11.141, 8.366, 22.696], [9.542, 1.164, 14.045], [10.009, 8.48, 19.075], [4.638, 8.362, 21.105], [3.604, 10.186, 19.24], [11.321, 10.072, 16.0], [9.886, 4.865, 21.114], [8.476, 6.618, 21.599], [7.035, 10.119, 23.118], [2.464, 10.134, 17.431], [5.8, 6.636, 19.111], [6.432, 8.48, 17.482], [7.779, 4.794, 14.884], [8.166, 6.061, 15.033], [9.061, 9.351, 14.251], [0.476, 9.144, 11.47], [7.249, 2.773, 12.747], [2.362, 2.454, 18.636], [5.588, 1.74, 16.198], [4.138, 4.855, 16.969], [4.554, 6.872, 15.206], [11.516, 7.155, 19.12], [5.596, 8.847, 15.481], [1.106, 2.594, 19.059], [8.684, 10.614, 13.96], [4.207, 8.899, 12.926], [3.43, 1.144, 15.161], [6.619, 4.971, 17.512], [5.538, 4.474, 14.975], [1.874, 6.194, 18.789], [1.627, 5.398, 17.673]]}, "notes_on_the_results": {"known_limit": "Where our DFT code holds a lanthanide's 4f shell in the core, it uses pslibrary's PAW files with an added f projector. That projector was set by agreement with VASP, so a repeat in VASP isn't wholly independent. "}, "run_times": ["melt and quench of 2 cells with the learned potential PET-MAD, 64 runs (164 atoms): 3,337 to 7,454 s each on 4 vCPUs (AMD EPYC).", "r²SCAN relaxation in our DFT code, 128 runs (164 atoms): 127 to 736 s each on 16 vCPUs (AMD EPYC, Intel Xeon).", "HSE06 single point in our DFT code, 4 runs (164 atoms): 388 to 731 s each on 16 vCPUs (AMD EPYC, Intel Xeon)."]}